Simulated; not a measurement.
{"material": "amorphous SiO₂/largely crystalline HfO₂ with an oxide layer of 50% Ti and 50% U", "family": "dipole layers between amorphous silica and largely crystalline hafnia", "design": {"dopant": "U", "codopant": "Ti", "share": 50}, "added_cations_1e14_per_cm2": {"Ti": 3.63, "U": 3.63}, "method": "Learned potentials made this structure. NEP89 quenched the two films, and PET-MAD relaxed them, and then, with every mass set to 25 u, melted the middle of the stack at 5000 K, held it at 3200 K for 4.5 ps, cooled it to 1400 K in 9 ps and then to 100 K, and relaxed it. r²SCAN at 500 eV (PAW, Γ point, dipole correction) then relaxed it for up to 12 steps, towards 0.12 eV/Å. Atoms tagged 0 stayed where the potentials put them, and those tagged 2 moved as one body. The undoped stacks' and crystalline oxides' values were calculated beforehand in the DFT code, with the same PAW files. A threshold shift is the vacuum step of a blank, which is the same stack with a layer of HfO₂, less this stack's.", "check_against_measurements": "This method missed its check: for six elements, differences between mean shifts were 0.32 V off, where 0.25 was allowed and predicting no change gives 0.44. That supports a large change's direction, and not its size. The other quantities are unchecked. Measured with Ti alone, in other stacks: about +0.25 V for 1 nm of its oxide (Maeng et al., Applied Physics Letters 96, 082905, 2010). No measured shift was compared for U.", "limits": "There is no silicon channel, gate metal or fixed charge, and the layer was put at the interface by hand. The potentials have no explicit long-range electrostatics. PET-MAD's energies favour large dipoles more than r²SCAN's do, so it probably exaggerates differences between layers. The slab's free faces can set its gap. The melt's height is fixed by an assumed volume for each oxide, which the added thickness mostly repeats.", "note": "This is one small glass. Its step scatters from glass to glass by 0.6 to 1.2 V, depending on the layer, so only the mean of many is a prediction. A state's shares are as the DFT code divides it among the atoms, and another division would give other shares.", "zero_of_the_shifts": "The blank only adds HfO₂ to HfO₂, which should shift nothing, yet its vacuum step lies 0.26 ± 0.05 V from that of the stack with no layer, for an unknown cause. So the zero of these shifts is unsure by about that much, and those from the blank were mostly more negative than the measured ones. This layer's mean shift is negative from the blank and positive from the stack with no layer, so the calculation doesn't show which way it moves a threshold.", "threshold_shift_of_all_cells_V": {"mean": -0.193, "standard_error": 0.068, "cells": 116, "mean_from_the_stack_with_no_layer": 0.072}, "r2SCAN": {"vacuum_step_hafnia_less_silica_eV": -0.575, "slab_gap_eV": 1.262, "highest_filled_state_shares": {"Si": 0.0, "O": 0.95, "Hf": 0.05, "Ti": 0.0, "U": 0.0}, "lowest_empty_state_shares": {"Si": 0.0, "O": 0.1, "Hf": 0.0, "Ti": 0.0, "U": 0.9}, "threshold_shift_V": -0.277, "largest_force_left_eV_per_angstrom": 0.104, "dopants": {"Ti": {"effective_coordination_number": 4.29, "oxygen_bond_angstrom": 1.867, "share_of_its_oxygens_on_Si": 0.12, "share_of_its_oxygens_on_Hf": 0.62}, "U": {"effective_coordination_number": 4.41, "oxygen_bond_angstrom": 2.0, "share_of_its_oxygens_on_Si": 0.21, "share_of_its_oxygens_on_Hf": 0.53}}, "Si_O_Si_bridges": 43, "oxygens_on_one_Si": 10, "O_O_bonds": 0}, "structure_from_the_learned_potentials": {"cell_angstrom": [10.5, 10.5, 30.0], "elements": "Si O Si O O O O O O Si O O O O Si Si O Si O Si O O O O Si O Si Si O O Si O O Si Si Si O O O Si O Si O O O Si Si Si Si O O O O O O O O O O O Si Si O O Si O O Si O O O O O O O Hf Hf O O Hf O O O Hf O O Hf O Hf O O Hf O Hf O O Hf Hf O O Hf O O Hf O O O O Hf Hf Hf O O O O O Hf O Hf O O O O O O O O Hf Hf O O O Hf Hf Hf O O O O O O Hf Hf O O O O O O O O O O O O Ti O U O O Ti U Ti O Ti O U O O O O U", "tags": "0001010000110101000111100111100111110110010100100001100100011101111000111121211111212121212121111122121121212222111221222221121112212212122212221111111111111111111111111111", "positions_angstrom": [[9.522, 5.212, 6.518], [1.116, 10.161, 7.729], [8.882, 2.516, 6.512], [2.157, 9.664, 11.611], [2.77, 6.05, 5.686], [8.324, 2.881, 12.568], [8.828, 3.955, 5.735], [6.67, 3.954, 9.084], [2.35, 8.626, 5.804], [1.227, 9.735, 6.139], [9.995, 0.882, 12.923], [7.289, 3.725, 20.232], [7.623, 1.512, 6.245], [4.561, 8.282, 10.158], [9.323, 7.994, 6.458], [3.344, 4.385, 9.263], [2.025, 3.406, 5.424], [4.542, 7.228, 8.969], [2.175, 1.933, 7.474], [3.098, 0.337, 11.035], [8.343, 1.118, 10.661], [0.8, 1.768, 9.709], [2.617, 1.787, 11.573], [5.944, 7.46, 8.15], [6.15, 8.318, 6.77], [4.653, 0.048, 11.37], [8.56, 5.714, 11.358], [10.024, 7.903, 9.604], [2.948, 0.326, 9.421], [8.635, 5.38, 7.886], [1.447, 2.0, 6.017], [6.92, 9.48, 10.34], [6.152, 2.346, 11.065], [5.534, 9.241, 11.081], [9.84, 2.493, 13.028], [1.462, 2.725, 10.893], [1.71, 0.561, 5.296], [4.267, 3.108, 9.505], [5.738, 8.258, 12.333], [3.375, 7.465, 6.254], [9.518, 6.581, 5.676], [7.428, 1.746, 11.858], [7.717, 8.217, 6.35], [4.225, 5.763, 9.679], [3.365, 7.484, 7.88], [2.111, 4.739, 6.4], [1.716, 8.098, 11.658], [8.258, 4.146, 8.861], [6.875, 0.624, 7.411], [3.033, 4.495, 7.695], [9.944, 7.774, 7.964], [8.908, 8.655, 20.435], [0.424, 3.176, 12.026], [5.924, 9.937, 6.863], [8.842, 2.826, 8.109], [9.613, 9.415, 10.044], [4.935, 7.755, 5.799], [0.576, 4.932, 6.898], [10.242, 9.147, 5.77], [1.018, 7.671, 10.227], [8.261, 10.248, 9.848], [5.801, 2.678, 9.528], [5.98, 1.523, 8.403], [8.974, 6.965, 10.388], [6.492, 0.351, 14.485], [8.858, 4.438, 10.343], [6.939, 5.785, 11.663], [1.67, 0.915, 8.627], [10.326, 1.927, 6.14], [8.086, 10.448, 8.256], [2.054, 4.096, 10.198], [2.965, 7.137, 12.007], [1.415, 0.891, 21.037], [6.995, 6.511, 18.974], [1.448, 4.625, 24.699], [5.855, 7.806, 15.683], [8.453, 6.07, 23.169], [9.973, 0.362, 15.795], [5.896, 9.139, 17.346], [10.19, 6.988, 20.504], [1.972, 10.358, 14.41], [8.53, 0.858, 20.992], [6.696, 2.234, 22.693], [1.19, 4.542, 18.196], [1.441, 2.182, 24.637], [8.908, 8.021, 17.611], [3.196, 3.477, 24.276], [2.422, 6.433, 18.695], [6.698, 3.484, 24.28], [3.404, 9.851, 16.736], [4.951, 9.876, 24.696], [7.059, 7.777, 20.536], [10.195, 7.477, 22.678], [2.942, 7.34, 20.507], [6.53, 1.528, 18.551], [3.439, 0.961, 19.007], [10.416, 6.513, 14.318], [8.51, 6.098, 17.409], [6.701, 10.204, 22.882], [8.454, 9.882, 24.694], [6.843, 1.874, 20.565], [3.201, 4.948, 22.884], [4.158, 4.711, 12.668], [5.82, 4.86, 19.667], [10.197, 10.203, 22.872], [4.99, 1.104, 21.053], [3.196, 2.227, 22.688], [1.874, 5.78, 14.433], [4.951, 0.819, 23.174], [10.201, 8.731, 24.262], [1.448, 0.816, 23.161], [10.19, 2.231, 22.682], [1.154, 8.35, 16.984], [8.147, 3.377, 16.923], [8.42, 6.255, 21.138], [8.449, 2.189, 24.645], [4.951, 6.066, 23.172], [3.98, 7.107, 16.401], [3.202, 8.729, 24.266], [6.711, 7.482, 22.687], [3.204, 7.476, 22.683], [3.203, 10.2, 22.875], [4.945, 4.628, 24.704], [5.718, 4.135, 17.846], [4.495, 3.653, 20.448], [1.45, 7.434, 24.631], [4.924, 6.522, 20.844], [10.319, 10.274, 20.39], [0.142, 9.897, 14.014], [8.46, 7.438, 24.644], [6.7, 4.955, 22.89], [10.104, 5.722, 18.862], [8.449, 0.823, 23.167], [1.45, 6.062, 23.165], [3.102, 2.247, 20.571], [4.944, 2.184, 24.65], [5.113, 4.011, 15.363], [4.956, 7.435, 24.642], [8.45, 4.632, 24.701], [10.2, 4.949, 22.88], [2.61, 4.53, 16.773], [6.706, 8.732, 24.272], [10.196, 3.478, 24.272], [1.452, 9.876, 24.686], [0.283, 2.951, 17.227], [1.858, 3.465, 19.608], [9.927, 5.712, 16.039], [7.116, 1.445, 15.53], [10.206, 10.369, 18.451], [6.837, 9.299, 14.811], [7.127, 6.462, 16.057], [7.003, 0.633, 12.939], [4.679, 1.646, 16.802], [0.642, 8.104, 12.89], [1.076, 8.564, 20.409], [6.398, 2.689, 17.009], [9.854, 8.334, 15.028], [3.536, 4.892, 15.036], [4.989, 6.626, 14.188], [10.012, 2.98, 14.557], [2.807, 7.878, 17.525], [4.929, 10.346, 18.484], [10.065, 9.239, 16.999], [2.847, 2.643, 14.681], [9.522, 2.308, 16.183], [6.082, 9.417, 19.958], [4.952, 6.351, 12.165], [4.87, 0.428, 14.418], [1.456, 6.098, 21.096], [3.574, 8.645, 19.074], [9.383, 5.774, 12.757], [3.212, 0.99, 15.572]]}, "structure_after_r2SCAN": {"cell_angstrom": [10.5, 10.5, 30.0], "elements": "Si O Si O O O O O O Si O O O O Si Si O Si O Si O O O O Si O Si Si O O Si O O Si Si Si O O O Si O Si O O O Si Si Si Si O O O O O O O O O O O Si Si O O Si O O Si O O O O O O O Hf Hf O O Hf O O O Hf O O Hf O Hf O O Hf O Hf O O Hf Hf O O Hf O O Hf O O O O Hf Hf Hf O O O O O Hf O Hf O O O O O O O O Hf Hf O O O Hf Hf Hf O O O O O O Hf Hf O O O O O O O O O O O O Ti O U O O Ti U Ti O Ti O U O O O O U", "tags": "0001010000110101000111100111100111110110010100100001100100011101111000111121211111212121212121111122121121212222111221222221121112212212122212221111111111111111111111111111", "positions_angstrom": [[9.522, 5.212, 6.518], [1.116, 10.161, 7.729], [8.882, 2.516, 6.512], [2.144, 9.627, 11.626], [2.77, 6.05, 5.686], [8.336, 2.709, 12.691], [8.828, 3.955, 5.735], [6.67, 3.954, 9.084], [2.35, 8.626, 5.804], [1.227, 9.735, 6.139], [10.047, 0.7, 12.947], [7.528, 3.216, 20.13], [7.623, 1.512, 6.245], [4.563, 8.27, 10.159], [9.323, 7.994, 6.458], [3.335, 4.365, 9.268], [2.025, 3.406, 5.424], [4.542, 7.228, 8.969], [2.175, 1.933, 7.474], [3.079, 0.306, 11.046], [8.355, 1.069, 10.693], [0.782, 1.752, 9.699], [2.6, 1.759, 11.577], [5.944, 7.46, 8.15], [6.15, 8.318, 6.77], [4.632, 0.019, 11.381], [8.555, 5.676, 11.33], [10.02, 7.88, 9.6], [2.938, 0.314, 9.43], [8.635, 5.38, 7.886], [1.447, 2.0, 6.017], [6.903, 9.462, 10.324], [6.185, 2.303, 11.071], [5.531, 9.226, 11.091], [9.876, 2.308, 13.078], [1.438, 2.689, 10.896], [1.71, 0.561, 5.296], [4.278, 3.107, 9.523], [5.723, 8.212, 12.33], [3.375, 7.465, 6.254], [9.518, 6.581, 5.676], [7.419, 1.645, 11.9], [7.717, 8.217, 6.35], [4.216, 5.756, 9.667], [3.365, 7.484, 7.88], [2.111, 4.739, 6.4], [1.702, 8.058, 11.646], [8.258, 4.146, 8.861], [6.875, 0.624, 7.411], [3.033, 4.495, 7.695], [9.944, 7.774, 7.964], [9.016, 8.061, 20.458], [0.386, 3.069, 12.042], [5.924, 9.937, 6.863], [8.842, 2.826, 8.109], [9.603, 9.384, 10.046], [4.935, 7.755, 5.799], [0.576, 4.932, 6.898], [10.242, 9.147, 5.77], [1.017, 7.647, 10.21], [8.257, 10.221, 9.848], [5.814, 2.67, 9.542], [5.98, 1.523, 8.403], [8.974, 6.929, 10.367], [6.444, 0.09, 14.446], [8.87, 4.391, 10.342], [6.934, 5.76, 11.594], [1.67, 0.915, 8.627], [10.326, 1.927, 6.14], [8.086, 10.448, 8.256], [2.041, 4.063, 10.204], [2.957, 7.09, 11.957], [1.562, 0.293, 21.027], [7.139, 5.914, 18.966], [1.571, 3.946, 24.694], [5.906, 7.527, 15.713], [8.576, 5.392, 23.164], [10.068, 0.103, 15.89], [6.005, 8.713, 17.398], [10.315, 6.415, 20.512], [2.026, 10.12, 14.554], [8.605, 0.289, 20.993], [6.819, 1.556, 22.688], [1.442, 4.155, 18.333], [1.564, 1.503, 24.631], [9.053, 7.542, 17.638], [3.32, 2.799, 24.27], [2.577, 5.998, 18.708], [6.821, 2.806, 24.274], [3.548, 9.375, 16.794], [5.074, 9.197, 24.691], [7.212, 7.111, 20.576], [10.318, 6.798, 22.673], [3.042, 6.808, 20.531], [6.739, 0.906, 18.607], [3.47, 0.478, 18.908], [10.442, 6.329, 14.277], [8.588, 5.623, 17.354], [6.824, 9.526, 22.877], [8.577, 9.204, 24.688], [6.946, 1.439, 20.607], [3.324, 4.27, 22.879], [4.181, 4.646, 12.543], [5.966, 4.26, 19.614], [10.321, 9.525, 22.867], [5.091, 0.332, 20.941], [3.319, 1.549, 22.683], [1.872, 5.57, 14.388], [5.074, 0.14, 23.168], [10.324, 8.052, 24.257], [1.572, 0.137, 23.156], [10.313, 1.552, 22.677], [1.247, 7.896, 16.998], [8.379, 2.928, 17.019], [8.57, 5.616, 21.128], [8.572, 1.51, 24.64], [5.074, 5.388, 23.167], [4.057, 6.692, 16.398], [3.325, 8.051, 24.261], [6.834, 6.804, 22.682], [3.328, 6.797, 22.678], [3.326, 9.522, 22.87], [5.068, 3.949, 24.699], [5.852, 3.58, 17.777], [4.941, 2.792, 20.486], [1.574, 6.756, 24.626], [5.042, 5.839, 20.825], [10.4, 9.712, 20.43], [0.199, 9.738, 14.083], [8.584, 6.76, 24.639], [6.823, 4.276, 22.885], [10.246, 5.245, 18.786], [8.572, 0.144, 23.162], [1.573, 5.383, 23.16], [3.247, 1.614, 20.566], [5.067, 1.506, 24.644], [5.115, 3.921, 15.228], [5.079, 6.756, 24.637], [8.573, 3.954, 24.695], [10.323, 4.27, 22.874], [2.661, 4.283, 16.75], [6.829, 8.054, 24.267], [10.319, 2.8, 24.266], [1.575, 9.197, 24.681], [0.604, 2.584, 17.29], [2.222, 3.039, 19.684], [9.876, 5.389, 15.861], [7.117, 1.129, 15.507], [10.33, 9.882, 18.504], [6.804, 9.038, 14.757], [7.173, 6.183, 16.083], [6.936, 0.477, 12.908], [4.864, 1.219, 16.878], [0.642, 8.008, 12.88], [1.191, 8.0, 20.46], [6.65, 2.089, 17.127], [9.92, 8.13, 15.07], [3.51, 4.648, 14.974], [4.994, 6.47, 14.132], [10.164, 2.737, 14.605], [2.919, 7.509, 17.531], [5.071, 9.823, 18.717], [10.144, 8.795, 17.031], [2.94, 2.308, 14.903], [9.809, 2.014, 16.255], [6.184, 8.714, 19.996], [4.94, 6.313, 12.139], [4.819, 0.193, 14.437], [1.58, 5.5, 21.064], [3.663, 8.196, 19.161], [9.377, 5.689, 12.718], [3.292, 0.644, 15.794]]}, "run_times": ["melt and quench of 2 cells with the learned potential PET-MAD, 64 runs (172 atoms): 2,239 to 7,518 s each on 4 vCPUs (AMD EPYC, Intel Xeon).", "r²SCAN relaxation, 127 runs (172 atoms): 419 to 7,161 s each on 16 vCPUs (AMD EPYC, Intel Xeon).", "HSE06 single point, 3 runs (172 atoms): 728 to 854 s each on 16 vCPUs (AMD EPYC)."]}